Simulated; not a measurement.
{"formula": "ScMgZn3", "space_group": "Cmcm", "property": "plasma frequency and Fermi velocity", "method": {"name": "r²SCAN", "program": "The DFT code and BoltzTraP2 26.3.1", "known_error": "In our tests on 28 metals, its plasma frequencies missed the measured ones by 13% in the median and were mostly too high, most of all in the magnets Fe and FeSn, at 1.7 and 2.6 times the measured."}, "notes": ["BoltzTraP2 interpolated the bands from 4566 irreducible k-points. The sums over the Fermi surface are at 300 K, without spin–orbit coupling. The plasma frequency is Drude's, unscreened. All electrons are taken to have one mean free path λ, which isn't calculated. Correlations that make electrons heavier are left out."], "values": {"plasma_frequency_eV": 4.66, "rms_fermi_velocity_1e5_m_per_s": 5.57, "resistivity_times_mean_free_path_1e-16_ohm_m2": 13.7, "lowest_plasma_frequency_eV": 2.88, "highest_plasma_frequency_eV": 6.19, "resistivity_times_mean_free_path_along_best_axis_1e-16_ohm_m2": 8.59, "resistivity_times_mean_free_path_along_worst_axis_1e-16_ohm_m2": 32.3}, "structure": {"cell": {"a": 3.169, "b": 25.23, "c": 4.341}, "sites": [["Sc", "4c", 0, 0.0739, 0.25], ["Mg", "4c", 0, 0.7851, 0.25], ["Zn", "4c", 0, 0.3781, 0.25], ["Zn", "4c", 0, 0.476, 0.25], ["Zn", "4c", 0, 0.6724, 0.25]], "relaxed_in": "r²SCAN", "starting_structure": "a calculated one from the Alexandria database"}, "ground_state": {"method": "r²SCAN", "program": "dft", "energy_above_hull_meV_per_atom": 25, "magnetic_order": "none"}, "notes_on_the_results": {"notes": ["The plasma frequency is 6.19 eV along a, 4.30 along c and 2.88 along b, with a root mean square of 4.66. On their own k-mesh, these sums have 0.46 states per eV and atom at the Fermi level.", "The resistivity times λ is 8.59 × 10⁻¹⁶ Ω m² along a, 13.8 along c and 32.3 along b, with a harmonic mean of 13.7."]}, "run_times": {"this_property": ["r²SCAN single point with band energies, 13 runs (10 atoms, 405 k-points): from 10 s (bands at 112 k-points) to 37 s (bands at 885 k-points) on 16 vCPUs, summing to 5.1 min.", "BoltzTraP2, band interpolation and Boltzmann transport, 4 runs (10 atoms, 9 bands): from 7 s (112 irreducible k-points) to 24 s (1,770 irreducible k-points) on 4 vCPUs (AMD EPYC), summing to 51 s.", "BoltzTraP2, band interpolation and Boltzmann transport (10 atoms, 9 bands, 4,566 irreducible k-points): 99 s on 32 vCPUs (AMD EPYC).", "Together these used 2.3 vCPU-hours."]}}